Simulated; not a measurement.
{"formula": "TaNbO4", "space_group": "Cmmm", "property": "band gap", "method": {"name": "HSE06, without phonons or spin–orbit coupling, but for the values that name the coupling", "program": "dft", "known_error": "In our tests HSE06 closed several narrow gaps, of up to 0.3 eV, and an optical one of 0.75 eV. A zero can also be false where the real crystal has a lower symmetry."}, "notes": ["The calculation keeps the crystal's symmetry, so it could miss a gap that needs orbitals or charges to order, or atoms to pair."], "caution": "The crystal's structure or ground state is in some doubt; see the notes after the results.", "values": {"band_gap_eV": 0.0, "band_gap_with_spin_orbit_eV": 0.0}, "structure": {"cell": {"a": 6.993, "b": 7.002, "c": 2.882}, "sites": [["Ta", "2a", 0, 0, 0], ["Nb", "2c", 0.5, 0, 0.5], ["O", "4h", 0.21, 0, 0.5], ["O", "4i", 0, 0.284, 0]], "relaxed_in": "r²SCAN", "starting_structure": "a calculated one from the Alexandria database"}, "ground_state": {"method": "r²SCAN", "program": "dft", "energy_above_hull_meV_per_atom": 96, "band_gap_eV": 0.0, "band_gap_with_spin_orbit_eV": 0.0, "magnetic_order": "none"}, "notes_on_the_results": {"notes": ["When HSE06 is made self-consistent with spin–orbit coupling, there is still no gap.", "The remaining notes are on the crystal's structure and ground state.", "Another structure of this formula, one from OQMD in space group C2/m, lies 39 meV per atom below the crystal."]}, "run_times": {"this_property": ["HSE06 single point with band energies (6 atoms, 216 k-points, bands at 7 k-points): 9 s on 16 vCPUs (Intel Xeon).", "HSE06 single point (6 atoms, 216 k-points): 10 s on 16 vCPUs (Intel Xeon).", "r²SCAN+SOC single point with band energies (6 atoms, 384 k-points, with a search for the band edges over many further k-points): 5 s on 16 vCPUs (AMD EPYC).", "HSE06+SOC single point (6 atoms, 216 k-points): 65 s on 16 vCPUs (Intel Xeon).", "Together these used 24 vCPU-minutes."]}}